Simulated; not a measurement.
{"title": "Selective deposition: RuO₄ [ruthenium tetroxide] on a layer of the inhibitor PhSH [benzenethiol] on bare Ru(0001)", "layer": {"each_molecule_binds_by": "PhSH → C₆H₅S* + ½ H₂", "molecules_in_the_full_cell": 3, "molecules_per_nm2": 1.9, "note": "The layer is taken as given here, whether or not it would form and last at a process's temperature."}, "notation": "A star marks what is bound to the surface, and an inhibitor's group is written as its formula in square brackets.", "series": [{"series": "Selective deposition: RuO₄ [ruthenium tetroxide] on a layer of PhSH [benzenethiol] on each surface", "what_changes": "the surface"}, {"series": "Selective deposition: each precursor on a layer of PhSH [benzenethiol] on bare Ru(0001)", "what_changes": "the precursor"}, {"series": "Selective deposition: RuO₄ [ruthenium tetroxide] on a layer of each inhibitor on bare Ru(0001)", "what_changes": "the inhibitor"}], "method": {"slab": "The slab was cut from the bulk crystal, with 4 atomic layers. The lowest 2 are held at the bulk's places. Its pattern was then repeated in a wider cell. Learned potentials proposed the layer's packing. For this record DFT relaxed all but the 50 held atoms of the slab's 136 (Ru₁₀₀C₁₈H₁₅S₃), in a periodic cell of 13.49 by 13.49 Å at 120° (1.57 nm²) that is 22.5 Å high. Those atoms and that height are the full layer's.", "dft": "Plane-wave PAW DFT, with a cutoff of 540 eV (around which the plane waves fade out), a 2×2 mesh of k-points shifted from Γ by 0.5 and 0.5 of a step, Gaussian smearing of 0.2 eV and a dipole correction. Each gas is one molecule in a box, at the same cutoff. Structures were converged on r²SCAN+rVV10's own forces, to 0.05 eV/Å, or at worst 0.1, unless a doubt says otherwise, by our optimiser, in which a learned potential only chooses the next point. Each energy is then a single point with a search for lower electronic states, magnetic ones included. The values in optB88-vdW and rev-vdW-DF2 are such single points on r²SCAN+rVV10's structures, and not those methods' own minima or saddles.", "search": "The structures were proposed by the potential PET-MAD (PET-MAD-S 1.6, learned from r²SCAN without spin), with D3(BJ) added. For binding, the whole precursor was dropped on the layer from up to 32 starts, and the lowest were briefly annealed with the layer. A reaction's own start counts as bound too, unless the potential's way in to it has a hump that would hinder it. A lower start behind such a hump is noted, or listed as a reaction if it binds by over 1.8 eV. Each search's energies count from the lowest, in DFT, of a few forms of the layer alone, among them any lower one that it had itself made. These reactions were searched, unless a note says otherwise: the sort that is fastest on the clean face and up to two others, at the roomiest places that the layer leaves, and the likeliest of a few sorts of attack on the inhibitor. For each, the precursor was lowered into the layer from up to 32 starts, held with its bonds half made, and annealed. The lowest structures were climbed to saddles, or scanned along those bonds. Where the top was low, the precursor was also drawn back out by stages, to look for a higher point on its way in. DFT then converged the best path's top and its products, but didn't follow the path between them. A saddle has a negative curvature in DFT along the reacting bonds, and may have soft unstable motions besides. Where none was reached, the top is a structure that springs held, without the springs' energy, which can lie above or below the true saddle. Where the way in has a top too, the values are for the one whose free energy at 500 K is estimated to be higher, and each rate takes whichever is higher by its own method and temperature. A second learned potential also annealed some of the best structures, and its structure is used where DFT found that clearly lower. A lower pose or path, or another reaction altogether, may exist.", "warnings": "The optimiser's points go through the program's interface for dynamics, which can warn of a trajectory's energy whenever the search jumps to an unrelated structure. A real change of electronic state at a given structure shows against its single point, and is then listed as a doubt.", "states": "All of these are r²SCAN+rVV10's, unless a key names another method. An atom's number is its place in the cell, and a bonded neighbour is any atom within about 1.3 times the sum of the covalent radii, which at a saddle can be a mere contact. Energies count from the surface before the step, with any arriving gas far away. Atoms' moments are Hirshfeld's. The dipole is the whole cell's, and is positive where its positive end is on top. The room above a site is the mean distance to the inhibitors' nearest heavy atom from points 1.5, 3 and 4.5 Å above it, each counted up to 6 Å. Positions are those of the precursor and the atoms that hold it, with the vacuum along +z.", "rates": "Rates are by transition-state theory, from each named method's energies on r²SCAN+rVV10's structures, with a value for each temperature. The spread is the range of the methods' logarithms. rev-vdW-DF2 and optB88-vdW are close kin, so their agreement shows little. Gases are ideal, with their translation, rigid rotation, symmetry number and spin. Vibrations from the clean face are r²SCAN+rVV10's harmonic ones for the same sort of state without the inhibitor, so they leave out any entropy that crowding takes. Estimated vibrations come from a rule of ours, which turns a gas's rigid motions into soft vibrations and is fitted to calculated ones, so their prefactors are only typical ones. On 919 calculated states, most of them outside that fit, it misses the free energy's thermal part by 12% on average (about 13-fold in a rate at 280 °C), and by far more with bulky ligands, so it's shifted to match a like calculated state where there is one. Every site is taken to cover 0.2 nm², to match the calculated one, to ignore its neighbours and to trap each molecule that strikes it while it's empty. Desorption follows from that by detailed balance. “At once” marks a constant over kT/h, about 10¹³ s⁻¹, where this theory fails and no spread is given. A reaction's rate is how fast an unreacted site is converted for good, if that were its only reaction. A product can fall back until its by-product leaves, or until a further step uses it up, which is assumed to take a second. Only the time that a site spends unreacted is counted, so a rate can exceed that step's. A reaction with no barrier, whose product lies below the bound molecule, is taken straight from the gas, with no wait as that molecule, so its rate is an upper limit. The rate includes the wait for a molecule, so it can't exceed the collisions, and methods that all reach that limit may still differ on the barrier. Tunnelling, other conformers and a weakly bound molecule's free gliding are left out, so the spread isn't the whole error. These are single steps on an ideal face, and not rates of growth."}, "known_errors": ["This method's transition states missed our check against measurements: r²SCAN+rVV10 put 18 of 19, mostly of small molecules on silicon and metals, lower against the gas than experiments do, and was off by 0.38 eV on average (76% of their mean size, or 3.7 decades in a rate at 250 °C), and rev-vdW-DF2 by 0.30 eV (59%). A second check judged r²SCAN+rVV10's mean errors by pass marks that we fixed beforehand. Its measurements are mostly of small molecules, and its desorptions mostly of weakly bound ones, near 200 K. The 55 free-energy barriers to desorption from metals were 22% off, mostly too high, which passes, but is no better than guessing one value for all (rev-vdW-DF2 was 30% off, mostly too low, and misses). Without Au and Ag r²SCAN+rVV10's error is 32%, which would miss. The 31 on bare oxides and graphite were 18% off, which passes (rev-vdW-DF2 was 29% off, and misses). The 20 prefactors of desorption were 1.5 decades off, mostly too high, which only just passes, but is no better than guessing one value for all. The 16 free-energy barriers to a first reaction on metals were 26% off, mostly too low, which misses (rev-vdW-DF2 was 26% off, mostly too low, and misses). The 14 free-energy barriers to a layer's decomposition on metals were 51% off, mostly too high, which misses, and is no better than guessing one value for all (rev-vdW-DF2 was 50% off, and misses). The worst was four times too high, in a perfect layer that left its fragments no free site, and 3 more layers gave no value. The 10 chances that a precursor reacts at a collision were 4.2 decades off, too high in 8, which misses, and is no better than guessing one value for all (rev-vdW-DF2 was 4.0 decades off, too high in 8, and misses). About half of those references are our estimates from the dose that saturates a face, whereas the calculation is for its best site. The 12 chances that H₂ or CH₄ reacts at a collision with a metal were 1.6 decades off, too high in 12, which passes (rev-vdW-DF2 was 1.0 decades off, too high in 10, and passes). The 43 full layers' densities were 27% off, which misses. On metals the outcome was right for 42 of 43 molecules that react on heating, and 18 of 27 that leave whole, which misses. Another 5 of its slowest cases hadn't ended. No rate was checked for a precursor of Mo, Ru or Hf, on a native oxide, or for any precursor on a layer.", "The layer is one packing in a small periodic cell, on an ideal slab, and a missing molecule repeats in every cell. A real layer has a range of gaps, and boundaries and dirt, and can spread aside to make room. A co-reactant can also change it, as by hydrolysing a silane's remaining ligands. So these numbers don't say whether a real film grows. No barrier in a layer has been checked against a measurement.", "Forty cases on layers were searched again, from another seed and with twice the effort. In r²SCAN+rVV10, 76 bound states moved by 0.06 eV on average (5% of the binding), and three were lower by 0.2 to 0.9 eV. 126 reactions' tops moved by 0.15 eV (13% of their mean distance from the gas's level): 12 were lower by 0.2 to 1.3 eV, and 14 higher by 0.2 to 1.0. So the fastest rate at 250 °C moved over a hundredfold on 17 of 75 faces. Both searches share their potentials and their rules for sites, and can miss the same path.", "Outside the rates, energies are electronic ones, extrapolated to no smearing, with no zero-point, thermal or entropy terms and no spin–orbit coupling. They hold for this slab and coverage, and the slab's size wasn't varied for this case.", "These are calculated steps on ideal slabs, and no forecast of whether or where a film grows, even where the methods agree. A rule that we built on such steps called 22 of 50 published cases of selective deposition rightly (44%), where always saying “no selectivity” gets 25."], "on_the_full_layer": {"the_layer_alone": {"room_above_the_roomiest_site_Å": 3.3, "work_function_eV": 3.79, "dipole_e_Å": 1.16}, "binding": {"value": {"quantity": "adsorption energy of the whole precursor, which is negative where it binds", "eV": {"r²SCAN+rVV10": -2.07, "optB88-vdW": -1.99, "rev-vdW-DF2": -1.69}, "agreement": "The slab's 3 methods with dispersion agree on the sign, and span 0.38 eV, or 18% of r²SCAN+rVV10's value."}, "held_by": "bonding of its O to the face's Ru", "shortest_distances_Å": {"its O to the face's Ru": 2.18}, "height_of_its_Ru_above_the_undisturbed_layer's_highest_heavy_atom_Å": 1.3, "bader_charge_of_the_bound_molecule_e": -1.29}, "reactions": [{"sort": "scission of its Ru–O bond", "equation": "RuO₄ → RuO₃* + O*", "outcome": "DFT converged a saddle. That top lies below the bound precursor, so no barrier from there was found.", "doubts": ["Some of these results are doubtful; see the notes after them."], "values": [{"quantity": "energy of the saddle, from the layer and the gas apart", "eV": {"r²SCAN+rVV10": -3.92, "optB88-vdW": -3.43, "rev-vdW-DF2": -3.24}, "agreement": "The slab's 3 methods with dispersion agree on the sign, and span 0.68 eV, or 17% of r²SCAN+rVV10's value."}, {"quantity": "that top less the same reaction's on the clean face, each from its own reactants apart, in its own cell and at its own best site, which needn't be the same one", "eV": {"r²SCAN+rVV10": 1.34, "optB88-vdW": 1.13, "rev-vdW-DF2": 1.3}, "agreement": "The slab's 3 methods with dispersion agree on the sign, and span 0.21 eV, or 16% of r²SCAN+rVV10's value."}, {"quantity": "reaction energy with all the products on the surface, from the layer and the gas apart", "eV": {"r²SCAN+rVV10": -4.7, "optB88-vdW": -4.15, "rev-vdW-DF2": -4.01}, "agreement": "The slab's 3 methods with dispersion agree on the sign, and span 0.69 eV, or 15% of r²SCAN+rVV10's value."}], "notes": ["In optB88-vdW the atoms' moments differ much from r²SCAN+rVV10's in the reaction's top and the products on the surface.", "In rev-vdW-DF2 the atoms' moments differ much from r²SCAN+rVV10's in the reaction's top and the products on the surface."], "states": [{"state": "the reaction's top", "energy_eV": -3.92, "lengths_Å": {"Ru137–O141": 2.14, "O141–Ru89": 2.62}, "height_of_its_Ru_above_the_undisturbed_layer's_highest_heavy_atom_Å": 0.0, "bonded_neighbours_Å": {"Ru89": "10 Ru at 2.43 to 2.77", "Ru137": "O139 1.72, O140 1.85, O138 2.06, O141 2.14, Ru89 2.43, Ru85 2.92", "O141": "Ru90 2.02, Ru137 2.14, Ru94 2.18"}, "bader_charges_e": {"Ru89": 0.04, "Ru137": 1.52, "O141": -0.95}, "moments_muB": {"cell": 0.68, "Ru89": -0.06, "Ru137": 0.99, "O141": 0.09}, "work_function_eV": 4.41, "dipole_e_Å": 0.62}, {"state": "the products on the surface", "energy_eV": -4.7, "lengths_Å": {"Ru137–O141": 2.82, "O141–Ru89": 2.04}, "height_of_its_Ru_above_the_undisturbed_layer's_highest_heavy_atom_Å": 0.1, "bonded_neighbours_Å": {"Ru89": "O141 2.04, 10 Ru at 2.47 to 2.77", "Ru137": "O139 1.70, O140 1.83, O138 1.96, Ru89 2.47, Ru84 2.86, Ru85 3.06", "O141": "Ru94 1.97, Ru90 1.97, Ru89 2.04"}, "bader_charges_e": {"Ru89": 0.22, "Ru137": 1.38, "O141": -0.92}, "moments_muB": {"cell": -0.03, "Ru89": -0.08, "Ru137": 0.38, "O141": 0.0}, "work_function_eV": 4.29, "dipole_e_Å": 0.72}], "positions_Å": {"the reaction's top": "Ru84 2.73 3.18 12.28; Ru85 -0.02 3.12 12.37; Ru88 4.01 5.43 12.63; Ru89 1.37 5.51 12.15; Ru90 -1.28 5.49 12.30; Ru94 -0.03 7.70 12.37; Ru137 1.12 4.81 14.47; O138 3.01 4.13 14.00; O139 1.63 5.64 15.88; O140 0.03 3.31 14.33; O141 -0.39 6.24 13.94"}, "notes_on_the_results": {"doubts": ["Its saddle wasn't followed down to the reactants and the products.", "The search moved inhibitors by up to 2.1 Å across the face, and the energies include that. No barrier to those moves was calculated, so the layer may block more than this shows."]}}], "not_searched": ["No further reaction was searched, since in the learned potential the precursor reacts freely with the face itself."], "rates": {"celsius": [150, 250, 350], "gas_pressure_Pa": 10, "log10_collisions_with_a_site_per_second": [4.3, 4.3, 4.2], "the_whole_molecule": {"vibrations": "estimated", "entropy_of_adsorption_J_per_mol_K_at_250_C_and_1_bar": -185, "desorption": {"log10_prefactor_per_second_at_250_C": 17.7, "arrhenius_activation_energy_eV_at_250_C": {"r²SCAN+rVV10": 2.05, "rev-vdW-DF2": 1.67, "optB88-vdW": 1.97}, "log10_rate_constant_per_second": {"r²SCAN+rVV10": [-6.8, -2.1, 1.1], "rev-vdW-DF2": [-2.2, 1.6, 4.2], "optB88-vdW": [-5.8, -1.3, 1.7], "spread": [4.6, 3.7, 3.1]}}, "log10_share_of_sites_taken_if_it_did_not_react": {"r²SCAN+rVV10": [0.0, 0.0, 0.0], "rev-vdW-DF2": [0.0, 0.0, -0.3], "optB88-vdW": [0.0, 0.0, 0.0], "spread": [0.0, 0.0, 0.3]}}, "reactions": [{"equation": "RuO₄ → RuO₃* + O*", "vibrations": "from the clean face and estimated", "over_its_transition_state_from_the_bound_molecule": {"log10_rate_constant_per_second": {"r²SCAN+rVV10": ["at once", "at once", "at once"], "rev-vdW-DF2": ["at once", "at once", "at once"], "optB88-vdW": ["at once", "at once", "at once"]}}, "log10_reverse_rate_constant_per_second": {"r²SCAN+rVV10": [3.3, 5.1, 6.3], "rev-vdW-DF2": [3.3, 5.1, 6.3], "optB88-vdW": [3.9, 5.6, 6.7], "spread": [0.6, 0.5, 0.4]}, "log10_chance_that_a_colliding_molecule_reacts_before_it_leaves": {"r²SCAN+rVV10": [0.0, 0.0, 0.0], "rev-vdW-DF2": [0.0, 0.0, 0.0], "optB88-vdW": [0.0, 0.0, 0.0], "spread": [0.0, 0.0, 0.0]}, "log10_rate_per_site_per_second": {"r²SCAN+rVV10": [4.3, 4.3, 4.2], "rev-vdW-DF2": [4.3, 4.3, 4.2], "optB88-vdW": [4.3, 4.3, 4.2], "spread": [0.0, 0.0, 0.0]}}]}}, "on_the_layer_with_one_molecule_missing": {"the_layer_alone": {"room_above_the_roomiest_site_Å": 5.1, "work_function_eV": 4.11, "dipole_e_Å": 0.9}, "binding": {"value": {"quantity": "adsorption energy of the whole precursor, which is negative where it binds", "eV": {"r²SCAN+rVV10": -4.61, "optB88-vdW": -4.15, "rev-vdW-DF2": -4.04}, "agreement": "The slab's 3 methods with dispersion agree on the sign, and span 0.57 eV, or 12% of r²SCAN+rVV10's value."}, "held_by": "bonding of its O to the face's Ru", "shortest_distances_Å": {"its O to the face's Ru": 1.95}, "height_of_its_Ru_above_the_undisturbed_layer's_highest_heavy_atom_Å": 0.6, "bader_charge_of_the_bound_molecule_e": -1.42}, "reactions": [{"sort": "scission of its Ru–O bond", "equation": "RuO₄ → RuO₃* + O*"}, {"sort": "the reaction of a pose as DFT relaxed it", "equation": "RuO₄ → its products* (Ru–O parted)", "outcome": "A pose that the learned potential had reached from the gas, with springs keeping the precursor whole, reacted as DFT relaxed it. No barrier before that pose was searched for.", "values": [{"quantity": "reaction energy with all the products on the surface, from the layer and the gas apart", "eV": {"r²SCAN+rVV10": -5.98, "optB88-vdW": -5.31, "rev-vdW-DF2": -5.27}, "agreement": "The slab's 3 methods with dispersion agree on the sign, and span 0.71 eV, or 12% of r²SCAN+rVV10's value."}], "states": [{"state": "the products on the surface", "energy_eV": -5.98, "height_of_its_Ru_above_the_undisturbed_layer's_highest_heavy_atom_Å": 0.1, "bonded_neighbours_Å": {"Ru125": "O128 1.68, O127 1.82, O129 1.84, Ru82 2.57, Ru77 2.68, Ru78 3.01"}, "bader_charges_e": {"Ru125": 1.45}, "work_function_eV": 4.51, "dipole_e_Å": 0.54}], "positions_Å": {"the products on the surface": "Ru77 9.53 0.75 12.37; Ru78 6.75 0.75 12.39; Ru82 8.16 3.13 12.36; Ru83 5.35 3.11 12.34; Ru87 6.77 5.52 12.35; Ru125 8.49 1.88 14.57; O126 6.73 3.94 13.51; O127 9.71 0.54 14.34; O128 8.78 3.16 15.61; O129 6.86 1.03 14.36"}}], "not_searched": ["No further reaction was searched, since in the learned potential the precursor reacts freely with the face itself."], "note_on_the_rates": "The bound precursor hardly leaves at these temperatures, so its metal is taken up however slowly it then reacts.", "rates": {"celsius": [150, 250, 350], "gas_pressure_Pa": 10, "log10_collisions_with_a_site_per_second": [4.3, 4.3, 4.2], "the_whole_molecule": {"vibrations": "estimated", "entropy_of_adsorption_J_per_mol_K_at_250_C_and_1_bar": -185, "desorption": {"log10_prefactor_per_second_at_250_C": 17.7, "arrhenius_activation_energy_eV_at_250_C": {"r²SCAN+rVV10": 4.59, "rev-vdW-DF2": 4.03, "optB88-vdW": 4.14}, "log10_rate_constant_per_second": {"r²SCAN+rVV10": [-37.0, -26.5, -19.4], "rev-vdW-DF2": [-30.2, -21.1, -14.8], "optB88-vdW": [-31.6, -22.1, -15.7], "spread": [6.8, 5.4, 4.6]}}, "log10_share_of_sites_taken_if_it_did_not_react": {"r²SCAN+rVV10": [0.0, 0.0, 0.0], "rev-vdW-DF2": [0.0, 0.0, 0.0], "optB88-vdW": [0.0, 0.0, 0.0], "spread": [0.0, 0.0, 0.0]}}, "reactions": [{"equation": "RuO₄ → RuO₃* + O*"}, {"equation": "RuO₄ → its products* (Ru–O parted)", "note": "No barrier was found on the path to its product, so its rate is an upper limit.", "vibrations": "estimated", "log10_chance_that_a_colliding_molecule_reacts_before_it_leaves": {"r²SCAN+rVV10": [0.0, 0.0, 0.0], "rev-vdW-DF2": [0.0, 0.0, 0.0], "optB88-vdW": [0.0, 0.0, 0.0], "spread": [0.0, 0.0, 0.0]}, "log10_rate_per_site_per_second_if_it_were_the_only_reaction": {"r²SCAN+rVV10": [4.3, 4.3, 4.2], "rev-vdW-DF2": [4.3, 4.3, 4.2], "optB88-vdW": [4.3, 4.3, 4.2], "spread": [0.0, 0.0, 0.0]}}]}}, "run_times": ["annealing of the layer with the learned potential PET-MAD and D3(BJ), 2 runs (124 to 136 atoms): 266 to 357 s each on 16 vCPUs (AMD EPYC, Intel Xeon).", "search for the precursor's poses on the layer with the learned potential PET-MAD and D3(BJ), 2 runs (129 to 141 atoms): 587 to 742 s each on 16 vCPUs (AMD EPYC).", "search for the precursor's reaction in the layer with the learned potential PET-MAD and D3(BJ), 2 runs (129 to 141 atoms): 1,751 to 2,467 s each on 16 vCPUs (AMD EPYC).", "r²SCAN+rVV10 relaxation of a molecule in the DFT code, with the learned potential PET-MAD choosing the steps (5 atoms): 27 s on 8 vCPUs (AMD EPYC).", "r²SCAN+rVV10 single point of a molecule in the DFT code, with a search for lower electronic states (5 atoms): 35 s on 8 vCPUs (AMD EPYC).", "r²SCAN+rVV10 relaxation, with the learned potential PET-MAD choosing the steps, 10 runs (124 to 141 atoms): 205 to 1,924 s each on 16 vCPUs (AMD EPYC, Intel Xeon).", "anneals by molecular dynamics, and relaxations with a learned potential, and not DFT, 4 runs (129 to 141 atoms): 85 to 174 s each on one shared H100.", "r²SCAN+rVV10 single point, with a search for lower electronic states, 9 runs (124 to 141 atoms): 1,420 to 6,133 s each on 16 vCPUs (AMD EPYC, Intel Xeon).", "r²SCAN+rVV10 relaxation, with the learned potential PET-MAD choosing the steps, 2 runs (129 to 141 atoms): 572 to 633 s each on 32 vCPUs (AMD EPYC).", "r²SCAN+rVV10 single point, with a search for lower electronic states, 4 runs (129 to 141 atoms): 548 to 744 s each on 32 vCPUs (AMD EPYC, Intel Xeon).", "r²SCAN+rVV10 search for a saddle in the DFT code, with the learned potential PET-MAD choosing the steps, 4 runs (129 to 141 atoms): 715 to 4,870 s each on 16 vCPUs (AMD EPYC, Intel Xeon).", "r²SCAN+rVV10 search for a saddle in the DFT code, with the learned potential PET-MAD choosing the steps, 2 runs (129 to 141 atoms): 2,434 to 3,618 s each on 32 vCPUs (AMD EPYC).", "rev-vdW-DF2 single point, with a search for lower electronic states, 4 runs (124 to 136 atoms): 717 to 2,291 s each on 16 vCPUs (AMD EPYC, Intel Xeon).", "optB88-vdW single point, with a search for lower electronic states, 4 runs (124 to 136 atoms): 623 to 2,450 s each on 16 vCPUs (AMD EPYC, Intel Xeon).", "rev-vdW-DF2 single point of a molecule in the DFT code, with a search for lower electronic states (5 atoms): 14 s on 8 vCPUs (AMD EPYC).", "optB88-vdW single point of a molecule in the DFT code, with a search for lower electronic states (5 atoms): 13 s on 8 vCPUs (AMD EPYC).", "rev-vdW-DF2 single point, with a search for lower electronic states, 5 runs (129 to 141 atoms): 262 to 1,267 s each on 32 vCPUs (AMD EPYC, Intel Xeon).", "optB88-vdW single point, with a search for lower electronic states, 5 runs (129 to 141 atoms): 299 to 1,007 s each on 32 vCPUs (AMD EPYC, Intel Xeon)."]}